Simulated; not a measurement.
{"formula": "VPd12Cu3", "space_group": "P4/mmm", "property": "electric field gradients and quadrupole couplings", "method": {"name": "r²SCAN", "program": "dft", "known_error": "In our tests on 74 crystals, none a known magnet or with a U, 83 quadrupole couplings lay typically 10% from the measured ones, but small ones can be far off, and in four salts with nearly degenerate d orbitals Fe's Mössbauer splittings were mostly 1.6 to 3 times too large."}, "notes": ["The gradients are those of the magnetic state, whose order, uneven filling of the orbitals or slight distortion can give a site a gradient or an asymmetry that the structure's symmetry forbids. An NQR line leaves out the hyperfine field of that order, which would split it.", "The remaining notes are on the crystal's structure and ground state.", "r²SCAN can give a metal moments that are too large, or that the real one lacks, and can choose the wrong order."], "caution": "Some of these results are doubtful; see the notes after them.", "values": {"sites": null}, "structure": {"cell": {"a": 3.846, "c": 15.394}, "sites": [["V", "1a", 0, 0, 0], ["Pd", "1c", 0.5, 0.5, 0], ["Pd", "1d", 0.5, 0.5, 0.5], ["Pd", "2h", 0.5, 0.5, 0.2506], ["Pd", "4i", 0, 0.5, 0.1246], ["Pd", "4i", 0, 0.5, 0.376], ["Cu", "1b", 0, 0, 0.5], ["Cu", "2g", 0, 0, 0.2522]], "relaxed_in": "r²SCAN", "starting_structure": "a calculated one from the Alexandria database"}, "ground_state": {"method": "r²SCAN", "program": "dft", "energy_above_hull_meV_per_atom": 21, "magnetic_order": "antiferromagnetic"}, "notes_on_the_results": {"notes": ["The gradients are for atoms at rest. Vzz is the tensor's principal value of largest size, in 10²¹ V/m², and η its asymmetry. C_Q is the size of eQVzz/h, for ⁶³Cu, which has spin 3/2 and Q = −220 mb (Stone, IAEA, INDC(NDS)-0833, 2021). A site's number counts its element's sites in the structure's order. None is given as a value, since a gradient at Cu didn't settle.", "The gradient at Cu1 didn't settle, since its Vzz of about +0.13 changes by 0.06 on a coarser mesh of k-points.", "At Cu2, Vzz = +0.26 along c and η = 0, so ⁶³Cu has C_Q = 1.37 MHz and its NQR line at 0.685 MHz. A coarser mesh of k-points changes it by 13%.", "By Löwdin's projections, Cu2's d orbitals hold 9.78 electrons, and dxy + dx²−y² − (dxz + dyz)/2 − dz² is 0.00, with z along the axis of Vzz. These counts move charge from anions to cations, so they compare only between sites with like neighbours, and to about 0.03 electron. A positive imbalance makes Vzz more positive, but uneven p orbitals, which aren't counted, often outweigh it.", "Vzz at other sites: V +0.33, Pd1 −7.10, Pd2 +2.68, Pd3 +0.79, Pd4 −3.70, Pd5 +1.27. Vzz at V is unsure, since it changes much with the k-points.", "At another element's site that isn't called unsure, a coarser mesh of k-points may change the gradient by up to a quarter, or by 0.04 × 10²¹ V/m² where it is small."]}, "run_times": {"this_property": ["r²SCAN single point with electric field gradients, 2 runs (32 atoms, spin-polarised): 55 s (128 k-points) and 62 s (256 k-points) on 16 vCPUs (AMD EPYC).", "r²SCAN single point (32 atoms, 384 k-points, spin-polarised): 3.8 min on 16 vCPUs (Intel Xeon).", "Together these used 91 vCPU-minutes."]}}